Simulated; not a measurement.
{"guest": "As", "face": "Mo(110)", "about": "As in place of Mo, from the face inwards. That bears on whether it gathers at the face of a growing film of Mo, or is buried in it. The face was cut from the crystal with a = 3.15 Å.", "method": "Plane-wave PAW DFT in VASP 6.6.1, with its usual datasets at 450 eV. rev-vdW-DF2 made the structures, from the proposals of the learned potential PET-MAD. RPBE, BEEF-vdW and r²SCAN+rVV10 are single points on those, with all lengths scaled to each one's own lattice. The face is an ideal one, in a small cell with no other defect, and energies are electronic unless they say otherwise. The slab is Mo48, 11.1 Å thick with its lowest 16 atoms held, in a cell of 0.56 nm² by 24.6 Å. Its k-mesh is 3×3 for structures and 5×5 for energies, which are extrapolated from a Gaussian smearing of 0.2 eV, and have a dipole correction. The slab's runs have no spin, and each state was tested for a magnet from one start in rev-vdW-DF2. Against rev-vdW-DF2's, lengths are +0.9% in RPBE, +0.6% in BEEF-vdW, +0.0% in r²SCAN+rVV10. The guest is counted from AsH3 less 3/2 H2, in the gas, and the atom that it replaces from solid Mo.", "search": "One Mo atom was replaced in each of 3 of its planes. At each site, PET-MAD relaxed 32 starts up to 1.5 Å off the site, and DFT the lowest one or two that stayed within 2.4 Å of it and left the other atoms on theirs. Any structure in which whole planes of the film had slid was set aside, even if lower, since these values are for the unfaulted film. The guest may be lower between the atoms, on top of the face, or where a neighbour has filled the site, none of which is sought here, and nor is any barrier.", "known_errors": ["Our check against measurements, mostly quoted ones, had only lone atoms in pure metals, with no halogen and only two on a lattice site. It added the interstitials' zero-point energies. For the deepest H's energy against the enthalpy of solution in the bulk, in 14 cases (H), rev-vdW-DF2 was off by a mean 0.11 eV (24% of their mean size), and by 21% in the changes between them, which met our mark. The first figure is 42% in RPBE, 52% in BEEF-vdW and 23% in r²SCAN+rVV10. For the face's state against the deepest, beside the enthalpy of segregation, in 15 cases (C, S, Si and H), rev-vdW-DF2 was off by a mean 0.29 eV (23% of their mean size), and by 56% in the changes between them, which missed our mark. The first figure is 25% in RPBE, 25% in BEEF-vdW and 30% in r²SCAN+rVV10. Those on a lattice site were off by 0.70 eV (50%) and 0.75 eV (79%), against measurements that we had marked beforehand as weak.", "In random samples, the differences between a case's states and tops moved by a mean 0.01 eV (1% of their mean size) and at most 0.10 eV, in 174 cases, with two more k-points each way in rev-vdW-DF2. Lone atoms' formation energies then moved by a mean 0.01 eV (1% of their mean size) and at most 0.14 eV, in 171 cases. The Bader charges' grid wasn't tested.", "Our DFT code, a second code with its own datasets, differed on the energies between states and tops by a mean 0.02 eV (1% of their mean size) and at most 0.14 eV, in 122 cases, and in r²SCAN+rVV10 by a mean 0.02 eV (1% of their mean size) and at most 0.15 eV, in 122 cases. It didn't repeat the formation energies.", "On lattice sites, a larger slab moved those differences in rev-vdW-DF2 by a mean 0.11 eV (13% of their mean size) and at most 0.53 eV, in 18 cases, and the formation energies by a mean 0.09 eV (5% of their mean size) and at most 0.59 eV, in 20 cases.", "Between the atoms, a larger slab moved those differences in rev-vdW-DF2 by a mean 0.08 eV (4% of their mean size) and at most 0.37 eV, in 9 cases, and the formation energies by a mean 0.05 eV (4% of their mean size) and at most 0.20 eV, in 9 cases.", "With three times the starts, on the same potential, 1 of 119 states and 1 of 15 tops were new or over 0.05 eV lower."], "sites": [{"site_under_the_outermost_atoms_Å": 0.0, "the_guest_lies": "in the site", "formation_energy_eV": {"rev-vdW-DF2": -2.58, "RPBE": -2.01, "BEEF-vdW": -2.41, "r²SCAN+rVV10": -2.58, "range": "0.57 eV, 24% of their mean size", "signs": "agree"}, "energy_over_that_at_4.4_Å_eV": {"rev-vdW-DF2": -2.12, "RPBE": -2.12, "BEEF-vdW": -2.13, "r²SCAN+rVV10": -2.33, "range": "0.21 eV, 10% of their mean size", "signs": "agree"}, "in_rev-vdW-DF2": {"move_off_the_site_Å": 0.21, "height_over_the_clean_face's_outermost_atoms_Å": 0.21, "nearest_neighbours_Å": {"Mo": [2.76, 2.76, 2.76, 2.76, 2.83, 2.83, 3.17, 3.17, 3.22, 3.22]}, "bader_charge_e": -0.7, "largest_move_of_a_film_atom_Å": 0.05, "it_and_its_neighbours_Å": "As 0.00 0.00 0.21; Mo 2.58 0.95 -0.03; Mo -0.04 -2.75 -0.03; Mo 0.04 2.75 -0.03; Mo -2.58 -0.95 -0.03; Mo 1.29 -0.91 -2.14; Mo -1.29 0.91 -2.14; Mo 2.58 -1.83 0.02; Mo -2.58 1.83 0.02; Mo -1.28 -1.81 -2.13; Mo 1.28 1.81 -2.13"}}, {"site_under_the_outermost_atoms_Å": 2.1, "the_guest_lies": "in the site", "formation_energy_eV": {"rev-vdW-DF2": -0.26, "RPBE": 0.28, "BEEF-vdW": -0.1, "r²SCAN+rVV10": -0.06, "range": "0.54 eV, 309% of their mean size", "signs": "differ"}, "energy_over_that_at_4.4_Å_eV": {"rev-vdW-DF2": 0.19, "RPBE": 0.18, "BEEF-vdW": 0.18, "r²SCAN+rVV10": 0.18, "range": "0.01 eV, 5% of their mean size", "signs": "agree"}, "in_rev-vdW-DF2": {"move_off_the_site_Å": 0.04, "height_over_the_clean_face's_outermost_atoms_Å": -2.17, "nearest_neighbours_Å": {"Mo": [2.68, 2.68, 2.73, 2.73, 2.76, 2.76, 2.76, 2.76, 3.11, 3.11, 3.13, 3.13, 3.16, 3.16]}, "bader_charge_e": -0.63, "largest_move_of_a_film_atom_Å": 0.07, "it_and_its_neighbours_Å": "As 0.00 0.00 -2.17; Mo 1.33 -0.94 -0.04; Mo -1.33 0.94 -0.04; Mo 1.29 -0.91 -4.39; Mo -1.29 0.91 -4.39; Mo 2.59 0.93 -2.13; Mo -0.01 -2.76 -2.13; Mo 0.01 2.76 -2.13; Mo -2.59 -0.93 -2.13; Mo 1.31 1.86 -0.05; Mo -1.31 -1.86 -0.05; Mo 1.29 1.82 -4.36; Mo -1.29 -1.82 -4.36; Mo 2.58 -1.83 -2.13; Mo -2.58 1.83 -2.13"}}, {"site_under_the_outermost_atoms_Å": 4.4, "the_guest_lies": "in the site", "formation_energy_eV": {"rev-vdW-DF2": -0.45, "RPBE": 0.1, "BEEF-vdW": -0.28, "r²SCAN+rVV10": -0.24, "range": "0.55 eV, 206% of their mean size", "signs": "differ"}, "in_rev-vdW-DF2": {"move_off_the_site_Å": 0.07, "height_over_the_clean_face's_outermost_atoms_Å": -4.44, "nearest_neighbours_Å": {"Mo": [2.7, 2.7, 2.74, 2.74, 2.74, 2.74, 2.8, 2.8, 3.1, 3.1, 3.17, 3.17, 3.21, 3.21]}, "bader_charge_e": -0.66, "largest_move_of_a_film_atom_Å": 0.05, "it_and_its_neighbours_Å": "As 0.00 0.00 -4.44; Mo -1.30 0.92 -6.62; Mo 1.30 -0.92 -6.62; Mo 2.58 0.92 -4.38; Mo 0.01 2.74 -4.38; Mo -0.01 -2.74 -4.38; Mo -2.58 -0.92 -4.38; Mo -1.29 0.91 -2.13; Mo 1.29 -0.92 -2.13; Mo 1.29 1.82 -6.60; Mo -1.29 -1.82 -6.60; Mo 2.59 -1.83 -4.37; Mo -2.59 1.83 -4.37; Mo -1.28 -1.82 -2.13; Mo 1.29 1.82 -2.13"}}], "run_times": ["rev-vdW-DF2 single points on a crystal at several volumes in VASP (1 atoms): 353 s on 16 vCPUs (AMD EPYC).", "RPBE single points on a crystal at several volumes in VASP (1 atoms): 25 s on 16 vCPUs (AMD EPYC).", "BEEF-vdW single points on a crystal at several volumes in VASP (1 atoms): 420 s on 16 vCPUs (AMD EPYC).", "r²SCAN+rVV10 single points on a crystal at several volumes in VASP (1 atoms): 94 s on 16 vCPUs (AMD EPYC).", "a search with the learned potential PET-MAD, 4 runs (48 atoms): 31 to 35 s each on 16 vCPUs (AMD EPYC, Intel Xeon).", "rev-vdW-DF2 relaxation of a slab in VASP, with the learned potential PET-MAD choosing the steps, 5 runs (48 atoms): 742 to 1,130 s each on 16 vCPUs (AMD EPYC, Intel Xeon).", "rev-vdW-DF2 single point on a slab in VASP, with Bader's charges by critic2, 4 runs (48 atoms): 727 to 1,124 s each on 16 vCPUs (AMD EPYC, Intel Xeon).", "RPBE, BEEF-vdW and r²SCAN+rVV10 single points on a slab in VASP, 4 runs (48 atoms): 3,897 to 4,753 s each on 16 vCPUs (AMD EPYC, Intel Xeon).", "rev-vdW-DF2 test for spin in VASP, 4 runs (48 atoms): 975 to 2,060 s each on 16 vCPUs (AMD EPYC, Intel Xeon).", "rev-vdW-DF2 relaxation of a molecule, and its single points in four functionals, in VASP, 2 runs (2 to 4 atoms): 132 to 254 s each on 16 vCPUs (AMD EPYC)."]}